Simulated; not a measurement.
{"formula": "Ca2AgFeO3Se", "space_group": "P4/nmm", "property": "effective masses", "method": {"name": "r²SCAN without spin–orbit coupling or phonons, as the bare bands' conductivity masses, averaged over each edge's carriers at 300 K", "program": "The DFT code and BoltzTraP2 26.3.1", "known_error": "We have no test on magnets or on bands as narrow as its electrons', whose masses depend strongly on the functional, and whose real carriers often hop as small polarons."}, "notes": ["A carrier's mass is the harmonic mean over directions.", "The distance to the next band is the least at one k-point, among the states within 0.1 eV of the edge.", "The moments are held in their order, which a real crystal may have lost at 300 K. Another order, even of nearly the same energy, can halve or double a heavy mass.", "Values are capped at 50 mₑ. A heavier mass is only rough, and the interpolation's noise can make it far too light.", "The remaining notes are on the crystal's structure and ground state.", "r²SCAN can choose the wrong magnetic order, or give one to a crystal that really has none."], "caution": "The crystal's structure or ground state is in some doubt; see the notes after the results.", "values": {"electron_mass_mₑ": 12, "electron_masses_by_direction_mₑ": {"in the ab plane": 8.1, "along c": "over 50"}, "electron_density_of_states_mass_mₑ": 14, "effective_density_of_conduction_states_at_300_K_per_cm3": 1.3e+21, "distance_to_the_next_conduction_band_of_its_spin_eV": 0.0, "hole_mass_mₑ": 0.93, "hole_masses_by_direction_mₑ": {"in the ab plane": 0.62, "along c": "over 50"}, "hole_density_of_states_mass_mₑ": 4.6, "effective_density_of_valence_states_at_300_K_per_cm3": 2.5e+20, "distance_to_the_next_valence_band_of_its_spin_eV": 0.0}, "structure": {"origin_choice": 2, "cell": {"a": 3.877, "c": 16.014}, "sites": [["Ag", "2a", 0.75, 0.25, 0], ["Ca", "2c", 0.25, 0.25, 0.2136], ["Ca", "2c", 0.25, 0.25, 0.4191], ["Fe", "2c", 0.25, 0.25, 0.6747], ["O", "2c", 0.25, 0.25, 0.5577], ["O", "4f", 0.75, 0.25, 0.3053], ["Se", "2c", 0.25, 0.25, 0.8755]], "relaxed_in": "r²SCAN", "starting_structure": "a calculated one from the Open Quantum Materials Database"}, "ground_state": {"method": "r²SCAN", "program": "dft", "energy_above_hull_meV_per_atom": 26, "magnetic_order": "antiferromagnetic"}, "notes_on_the_results": {"notes": ["Electrons: 8.10 mₑ in the ab plane and 2600 along c, with a harmonic mean of 12.1. Their density-of-states mass, with all bands and valleys, is 14.2 mₑ. Two bands of one spin meet at the edge.", "Holes: 0.62 mₑ in the ab plane and over 730 along c, with a harmonic mean of 0.93. Their density-of-states mass, with all bands and valleys, is 4.60 mₑ. Two bands of one spin meet at the edge.", "The magnetic cell is twice as large as the crystal's primitive cell. That folds the bands, so the next band can be the same one, brought from another wavevector.", "The remaining notes are on the crystal's structure and ground state.", "Without a U, the gap in r²SCAN of a compound with moments on an open d shell can be several times too narrow."]}, "run_times": {"this_property": ["r²SCAN single point with band energies, 9 runs (32 atoms, 100 k-points, spin-polarised): from 62 s (bands at 1 k-point) to 2.8 min (bands at 160 k-points) on 16 vCPUs (AMD EPYC), summing to 19 min.", "BoltzTraP2, band interpolation and Boltzmann transport (32 atoms, 22 bands, 707 irreducible k-points): 23 s on 4 vCPUs (AMD EPYC).", "Together these used 5.1 vCPU-hours."]}}